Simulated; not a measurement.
{"what": "The passage of one Ag atom through monolayer h-BN with no defect, at 2% biaxial tension.", "series": ["Metals through monolayer h-BN with no defect, at 2% biaxial tension (the metal changes)", "Ag through monolayer h-BN with no defect, under biaxial tension (the strain changes)"], "method": "Plane-wave PAW DFT in our DFT code, with a smooth cutoff about 510 eV, Gaussian smearing of 0.01 eV, a dipole correction and a search for lower electronic states at each minimum and top. Structures, and every value that names no other method, are from r²SCAN+rVV10 on Γ alone, at its own lattice constant. The values of HSE06+rVV10, rev-vdW-DF2, RPBE are single points at those structures, and not their own minima or saddles. HSE06's rVV10 has our DFT code's own fitted damping. RPBE has no dispersion. The periodic cell is neutral, with one guest, and the sheet free-standing, with no substrate, metal film or field. Energies are static, with no zero-point or thermal terms, and with collinear spin and no spin–orbit coupling.", "search": "The learned potential PET-MAD-S 1.6 proposed the structures: it dropped the atom on up to ten spots of each face (or of one, where they're alike) and put it at 16 random places in the sheet, all within 2.3 Å of the cell's middle, and relaxed 8 ways through, of which 1 had its minima relaxed in DFT. The minima and tops given here were then relaxed in r²SCAN+rVV10, with every atom free and the cell fixed, the tops by a climbing elastic band. The atom was also dropped on any of the usual sites that those lacked in r²SCAN+rVV10 itself. The path is the lowest over all those hops, which may be joined through copies by symmetry. Hops that looked far lower than the highest weren't climbed. No path was tried on which the atom stays behind in place of one of the sheet's, so a lower route may exist.", "lab_check": "The barriers are unchecked, as we found no measured one for a metal's passage through a known opening. Against related measurements, mostly on supported sheets or bulk crystals, r²SCAN+rVV10 missed two of our marks. Taking a top under the free atom's energy plus 0.3 eV as passable, it gave 4 of 5 reported outcomes (3 of them inferred with DFT's help), but not the only one that was blocked, Au at bilayer silica. For K on graphene it gave a binding 46% (0.46 eV) stronger, and a height just over 7% lower, than those on graphite, against marks of 25% and 7%. It met our marks on 6 bond lengths in graphene's holes (1.2% off on average; 4 are EXAFS fits of N-doped carbon powders) and on adatoms' sites and magnetism (5 of 6 right, but not Co's site).", "known_errors": "The search can miss a lower path or minimum. A second one, with other random starts and twice the effort, moved 5 of 58 random cases' barriers by over 0.1 eV: one down by 0.4 eV (53%), and four up by 8 to 14%. Another learned potential led DFT to a barrier over 0.1 eV lower in 2 of 27 (by 4 to 5%), and to such a deeper minimum in 1 of 28 (by 7% of its binding). Cells about twice as large moved 10 barriers by 0.05 eV on average (1.5% of their mean, but 45% of the smallest), and their binding energies by up to 7%, though the cases that depend most on the k-mesh weren't among them. In 4 cases VASP, on the same structures, differed by up to 0.02 eV in the barrier (at most 8%) and up to 0.13 eV in the binding energy (29% of that one).", "definitions": "A minimum counts if the guest has pulled none of the sheet's atoms from its place, or else only where no other was found. A landing is the lowest such one that an atom dropped from that side relaxed into, which can lie within the sheet, or at which the proposed paths stopped at over 0.5 Å from the middle on that side, if the way from there has the same top. A barrier is the path's top over that landing, so it leaves out the energy to get away again afterwards. The binding energy is the free atom's and the empty sheet's, less that of the deepest minimum that counts, which needn't lie on the path. A height is over the sheet's middle plane, as that lies about the atom. The solid metal is fcc Ag.", "empty_sheet": {"cell": "B36N36", "unstrained_lattice_constant_A": 2.499, "faces_are_alike": true, "widest_straight_channel_radius_to_the_nuclei_A": 1.47, "buckling_A": 0.0, "cell_moment_muB": {"r²SCAN+rVV10": 0.0, "HSE06+rVV10": 0.0, "rev-vdW-DF2": 0.0, "RPBE": 0.0}, "highest_filled_and_lowest_empty_level_from_the_upper_vacuum_eV": {"r²SCAN+rVV10": [-6.12, -0.92], "HSE06+rVV10": [-6.66, -1.05]}}, "free_atom_moment_muB": {"r²SCAN+rVV10": 1.0, "HSE06+rVV10": 1.0, "rev-vdW-DF2": 1.0, "RPBE": 1.0}, "energies": {"barrier_from_above_eV": {"r²SCAN+rVV10": 8.57, "HSE06+rVV10": 8.95, "rev-vdW-DF2": 8.57, "RPBE": 8.77}, "binding_energy_eV": {"r²SCAN+rVV10": 0.3, "HSE06+rVV10": 0.19, "rev-vdW-DF2": 0.19, "RPBE": -0.21}, "top_over_the_free_atom_eV": {"r²SCAN+rVV10": 8.26, "HSE06+rVV10": 8.77, "rev-vdW-DF2": 8.38, "RPBE": 8.97}, "deepest_minimum_over_the_solid_metal_eV": {"r²SCAN+rVV10": 2.86}, "top_over_the_solid_metal_eV": {"r²SCAN+rVV10": 11.43}}, "agreement": {"barrier_from_above": "The 4 functionals span 0.38 eV (4% of r²SCAN+rVV10's value), and agree on the sign.", "binding_energy": "The 4 functionals span 0.51 eV (170% of r²SCAN+rVV10's value), and differ in sign.", "top_over_the_free_atom": "The 4 functionals span 0.71 eV (9% of r²SCAN+rVV10's value), and agree on the sign."}, "rates": {"about": "log₁₀ of the passages a second of an atom at the upper landing, by Arrhenius's law with an assumed, and not calculated, attempt frequency of 10¹³ per second. It leaves out getting away on the far side, and the atom's leaving by easier ways.", "at_100_C": {"r²SCAN+rVV10": -102.7, "HSE06+rVV10": -107.9, "rev-vdW-DF2": -102.7, "RPBE": -105.4, "spread_in_decades": 5.1}, "at_400_C": {"r²SCAN+rVV10": -51.2, "HSE06+rVV10": -54.0, "rev-vdW-DF2": -51.2, "RPBE": -52.7, "spread_in_decades": 2.8}}, "landing_from_above": {"height_A": 2.69, "nearest_neighbours_A": {"B": [2.69]}, "guest_hirshfeld_moment_muB": 0.84, "guest_bader_charge_e": 0.01, "largest_move_of_a_sheet_atom_A": 0.01, "cell_moment_muB": {"r²SCAN+rVV10": 1.0, "HSE06+rVV10": 1.0, "rev-vdW-DF2": 1.0, "RPBE": 1.0}, "highest_filled_and_lowest_empty_level_from_the_upper_vacuum_eV": {"r²SCAN+rVV10": [-4.54, -3.26], "HSE06+rVV10": [-4.55, -2.99]}}, "top_of_the_path": {"height_A": -0.19, "nearest_neighbours_A": {"B": [2.03, 2.09], "N": [2.03, 2.16]}, "guest_hirshfeld_moment_muB": 0.23, "guest_bader_charge_e": 0.34, "sheet_bonds_opened": ["B–N from 1.47 to 3.43 Å", "B–N from 1.47 to 3.51 Å"], "largest_move_of_a_sheet_atom_A": 2.17, "cell_moment_muB": {"r²SCAN+rVV10": 1.0, "HSE06+rVV10": 1.0, "rev-vdW-DF2": 1.0, "RPBE": 1.0}, "highest_filled_and_lowest_empty_level_from_the_upper_vacuum_eV": {"r²SCAN+rVV10": [-4.41, -2.92], "HSE06+rVV10": [-4.88, -2.81]}, "energy_of_bending_the_sheet_alone_eV": 11.05}, "path": {"about": "From above to below, in r²SCAN+rVV10. Energies count from the landing from above, and the images' include the smearing's entropy.", "steps": [{"minimum_eV": 0.0, "height_A": 2.69, "nearest_neighbours_A": {"B": [2.69]}}, {"hop": "climbed", "top_eV": 8.57, "images_height_A": [2.69, 2.56, 1.95, 1.48, -0.19, -1.56, -2.16, -2.72, -2.69], "images_eV": [0.0, 0.1, 2.91, 7.07, 8.57, 7.72, 2.07, 0.01, 0.0], "images_cell_moment_muB": [1.0, 1.0, 1.0, 1.0, 1.0, 1.0, 1.0, 1.0, 1.0]}, {"minimum_eV": 0.0, "height_A": -2.69, "nearest_neighbours_A": {"B": [2.69]}}]}, "structures": {"about": "Cartesian positions in Å, from r²SCAN+rVV10, of the guest and of 24 of the sheet's atoms about its way.", "cell": [[15.296, 0.0, 0.0], [-7.648, 13.247, 0.0], [0.0, 0.0, 14.0]], "empty": ["B 0.00 1.47 0.00", "N 1.27 0.74 0.00", "B -1.27 3.68 0.00", "N 0.00 2.94 0.00", "B 2.55 -2.94 0.00", "B 1.27 -0.74 0.00", "N 2.55 -1.47 0.00", "B 2.55 1.47 0.00", "N 3.82 0.74 0.00", "B 1.27 3.68 0.00", "N 2.55 2.94 0.00", "B 3.82 -0.74 0.00", "N -3.82 0.74 0.00", "B -2.55 -2.94 0.00", "N -1.27 -3.68 0.00", "B -3.82 -0.74 0.00", "N -2.55 -1.47 0.00", "B -2.55 1.47 0.00", "N -1.27 0.74 0.00", "N -2.55 2.94 0.00", "B 0.00 -2.94 0.00", "N 1.27 -3.68 0.00", "B -1.27 -0.74 0.00", "N 0.00 -1.47 0.00"], "landing_from_above": ["Ag 1.21 -0.91 2.68", "B 0.00 1.47 0.00", "N 1.27 0.74 -0.01", "B -1.28 3.68 0.00", "N 0.00 2.94 0.00", "B 2.55 -2.95 -0.01", "B 1.28 -0.73 0.00", "N 2.55 -1.47 -0.01", "B 2.55 1.47 0.00", "N 3.82 0.74 0.00", "B 1.27 3.68 0.00", "N 2.55 2.94 0.00", "B 3.83 -0.73 0.00", "N -3.82 0.74 0.00", "B -2.55 -2.94 0.00", "N -1.28 -3.68 0.00", "B -3.83 -0.74 0.00", "N -2.55 -1.47 0.00", "B -2.55 1.47 0.00", "N -1.28 0.74 0.00", "N -2.55 2.94 0.00", "B 0.00 -2.95 -0.01", "N 1.27 -3.68 0.00", "B -1.28 -0.73 0.00", "N 0.00 -1.47 -0.01"], "top_of_the_path": ["Ag 0.38 -0.67 -0.54", "B -0.04 1.63 0.49", "N 1.20 0.94 0.40", "B -1.32 3.76 0.31", "N -0.05 3.07 0.37", "B 2.67 -3.12 -0.39", "B 1.64 -1.72 -1.72", "N 2.82 -1.73 -0.98", "B 2.46 1.51 0.09", "N 3.74 0.70 -0.20", "B 1.26 3.75 0.22", "N 2.52 3.00 0.11", "B 3.86 -0.76 -0.43", "N -3.88 0.79 0.25", "B -2.51 -2.89 -0.11", "N -1.24 -3.65 -0.37", "B -3.88 -0.68 0.17", "N -2.60 -1.41 0.16", "B -2.64 1.58 0.38", "N -1.38 0.88 0.56", "N -2.60 3.03 0.31", "B 0.11 -3.17 -0.84", "N 1.36 -3.78 -0.29", "B -1.49 -0.55 0.41", "N 0.43 -2.28 -1.97"]}, "run_times": ["relaxation with r²SCAN+rVV10 in our DFT code (2 atoms): 4 s on 8 vCPUs (AMD EPYC).", "starting structures, relaxed by the learned potential PET-MAD-S 1.6 (72 atoms): 57 s on 4 vCPUs (AMD EPYC).", "r²SCAN+rVV10 relaxations in our DFT code, with searches for lower electronic states, 8 runs (72 to 73 atoms): 24 to 397 s each on 16 vCPUs (AMD EPYC, Intel Xeon).", "a search for resting places and paths, by the learned potential PET-MAD-S 1.6 (73 atoms): 338 s on 8 vCPUs (Intel Xeon).", "r²SCAN+rVV10 climbing elastic band in our DFT code, with a search for lower electronic states at its top (73 atoms): 613 s on 16 vCPUs (AMD EPYC).", "single points in our DFT code, with searches for lower electronic states, by r²SCAN+rVV10, rev-vdW-DF2, RPBE, 4 runs (1 to 73 atoms): 39 to 154 s each on 16 vCPUs (AMD EPYC).", "HSE06+rVV10 single point in our DFT code, started from r²SCAN+rVV10's, with searches for lower electronic states, 2 runs (73 atoms): 19 to 21 s each on one H100.", "single points in our DFT code, with searches for lower electronic states, by r²SCAN+rVV10 (72 atoms): 41 s on 16 vCPUs (AMD EPYC).", "HSE06+rVV10 single point in our DFT code, started from r²SCAN+rVV10's, with searches for lower electronic states, 2 runs (1 to 72 atoms): 16 s each on one H200.", "r²SCAN+rVV10 relaxation of the solid metal in our DFT code (1 atoms): 7 s on 8 vCPUs (AMD EPYC)."]}